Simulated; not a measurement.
{"material": "amorphous Al₀.₇Zr₀.₃O₁.₆₅ on 4H-SiC", "family": "amorphous insulators on GaN and silicon carbide", "design": {"channel": "4H-SiC", "host": "Al", "guest": "Zr", "share": 0.3, "nitrogen": 0}, "what": "one cell of amorphous Al₀.₇Zr₀.₃O₁.₆₅", "formula": "Al30Zr13O71", "method": "Quenched from the melt with the learned potential PET-MAD, which also gave the vibrations, and relaxed with its cell in r²SCAN (our DFT code). The gap with vibrations is from one snapshot, so its difference from the gap at rest is noisy. A gap is at Γ. It passes over one filled level for every 20 anions, and up to as many empty ones that are spread over fewer than ten atoms. The optical permittivity is from r²SCAN in VASP.", "check_against_measurements": {"summary": "Barriers for holes were compared with 18 photoemission values from three groups, mostly of simple oxides on GaN. A change of insulator within one group's values was 0.63 eV off, against 1.03 eV for predicting no change, but among the metal oxides alone it was hardly better than predicting no change. Barriers for electrons failed the same check (1.6 eV off, no better than no change), and oxynitrides, the interface's own dipole and the other properties are unchecked.", "properties": {"barrier for holes": {"bar": "missed, with an error in a change of 0.63 eV, where 0.5 was allowed and predicting no change gives 1.03", "least_change_taken_as_resolved": "0.65 eV"}}, "failed": {"barrier for electrons": "an error in a change of 1.63 eV, against a bar of 0.50 and 1.60 for predicting no change"}}, "known_limit": "Against 12 measured cases on GaN and SiC, ten of this method's conduction edges were within about 0.8 eV, as often high as low. MgO's was about 3 eV too low, and that of an oxide of Al and Ti 1.5 eV too high. So a change in the barrier for electrons between insulators was no better than predicting none.", "caveats": ["By our own rule, a cell is partly crystallised if its cations' strongest Bragg peak is over half a perfect crystal's. Glassy ones have 0.15 to 0.4 of it, and some lie between.", "The hybrid's gaps of these glasses can miss those of real films by about 2 eV either way. Silica's is 9.9 eV against a measured 8.9 (Afanas'ev and Stesmans, 2000), and MgO's barriers on GaN are 2.3 eV for holes and 0.1 for electrons, against a measured 1.2 and 2.8 (Supardan and colleagues, 2019)."], "quench_ps": 13.8, "partly_crystallised": false, "density_g_cm3": 3.766, "optical_permittivity_zz": 3.312, "gap_ev": {"r2scan": 4.618, "hse06": 5.711, "dielectric_dependent_pbe0": 6.919, "dielectric_dependent_pbe0_with_vibrations": 6.851}, "cations": {"Al": {"anions_around": 4.533, "median_bond_angstrom": 1.809}, "Zr": {"anions_around": 6.231, "median_bond_angstrom": 2.144}}, "largest_force_left_ev_angstrom": 0.045, "structure_from_learned_potential": {"lattice_angstrom": [[11.138, 0.0, 0.0], [0.0, 11.138, 0.0], [0.0, 0.0, 11.138]], "sites_fractional": [["O", 0.6142, 0.1802, 0.8877], ["Al", 0.1296, 0.13, 0.6182], ["O", 0.1597, 0.235, 0.8641], ["O", 0.482, 0.6735, 0.0683], ["Al", 0.8577, 0.5278, 0.2511], ["O", 0.5512, 0.7239, 0.3867], ["Zr", 0.8921, 0.2828, 0.4626], ["Zr", 0.6549, 0.7681, 0.7081], ["Al", 0.012, 0.7465, 0.3615], ["O", 0.5819, 0.1615, 0.2221], ["O", 0.9059, 0.9234, 0.6723], ["Al", 0.6528, 0.0278, 0.895], ["O", 0.9848, 0.1078, 0.5282], ["Zr", 0.2667, 0.0136, 0.1567], ["O", 0.3929, 0.282, 0.7866], ["Zr", 0.969, 0.0395, 0.08], ["Al", 0.8643, 0.9347, 0.8364], ["Al", 0.4301, 0.62, 0.7426], ["O", 0.3317, 0.1178, 0.3013], ["Zr", 0.2377, 0.254, 0.4075], ["O", 0.3306, 0.8878, 0.8475], ["O", 0.7864, 0.9909, 0.9822], ["O", 0.433, 0.2461, 0.4569], ["O", 0.3011, 0.3724, 0.9815], ["O", 0.1555, 0.0681, 0.0144], ["Zr", 0.468, 0.2652, 0.9512], ["O", 0.7196, 0.2978, 0.3654], ["O", 0.566, 0.1513, 0.6514], ["Zr", 0.978, 0.3011, 0.1749], ["O", 0.0022, 0.9635, 0.9037], ["O", 0.2702, 0.4012, 0.327], ["Al", 0.2721, 0.8817, 0.7007], ["O", 0.1468, 0.2808, 0.1443], ["O", 0.6313, 0.3678, 0.7256], ["O", 0.7764, 0.0647, 0.7773], ["O", 0.9058, 0.4232, 0.5611], ["O", 0.0903, 0.0283, 0.2281], ["Al", 0.8478, 0.5678, 0.5375], ["Zr", 0.2108, 0.6412, 0.5717], ["O", 0.1378, 0.81, 0.625], ["O", 0.5, 0.0044, 0.4102], ["Al", 0.2174, 0.2342, 0.0148], ["Al", 0.7564, 0.4581, 0.7686], ["O", 0.2943, 0.8824, 0.3273], ["Al", 0.1138, 0.0713, 0.8531], ["Al", 0.5329, 0.9981, 0.6321], ["Zr", 0.4842, 0.3239, 0.6226], ["O", 0.9229, 0.4018, 0.3204], ["O", 0.6529, 0.8655, 0.2492], ["O", 0.3214, 0.6265, 0.2202], ["O", 0.0011, 0.8964, 0.4233], ["Al", 0.6469, 0.438, 0.3762], ["O", 0.9584, 0.2074, 0.0006], ["O", 0.056, 0.2225, 0.3614], ["Al", 0.3347, 0.9817, 0.4406], ["Al", 0.9928, 0.8385, 0.5743], ["O", 0.1491, 0.5133, 0.6714], ["O", 0.8673, 0.1426, 0.2221], ["O", 0.3347, 0.8673, 0.0951], ["Al", 0.0546, 0.0476, 0.3858], ["Al", 0.9796, 0.284, 0.8577], ["O", 0.5444, 0.6555, 0.627], ["Al", 0.7199, 0.8994, 0.1032], ["Al", 0.7244, 0.2187, 0.2221], ["O", 0.7604, 0.5502, 0.4004], ["O", 0.5658, 0.4523, 0.5088], ["O", 0.9444, 0.6752, 0.9953], ["O", 0.1951, 0.0589, 0.4763], ["O", 0.5364, 0.4152, 0.0218], ["O", 0.7614, 0.317, 0.108], ["Zr", 0.2423, 0.4079, 0.7862], ["O", 0.5776, 0.9498, 0.0179], ["Al", 0.9642, 0.7541, 0.1326], ["Al", 0.5132, 0.6036, 0.4862], ["O", 0.7905, 0.7902, 0.836], ["O", 0.204, 0.269, 0.5897], ["O", 0.9415, 0.6964, 0.5136], ["O", 0.5376, 0.7068, 0.8355], ["O", 0.3583, 0.5943, 0.4641], ["Al", 0.7918, 0.6777, 0.9483], ["O", 0.3385, 0.5677, 0.865], ["Al", 0.6912, 0.4402, 0.0463], ["Al", 0.5948, 0.876, 0.3991], ["O", 0.3855, 0.4753, 0.6709], ["Al", 0.8842, 0.0859, 0.6541], ["O", 0.0033, 0.1564, 0.7446], ["Al", 0.3622, 0.5216, 0.3263], ["O", 0.5783, 0.9339, 0.7782], ["O", 0.7157, 0.538, 0.1721], ["O", 0.9104, 0.6752, 0.2612], ["O", 0.7464, 0.5272, 0.9177], ["Al", 0.7028, 0.2179, 0.7403], ["O", 0.1522, 0.682, 0.3977], ["O", 0.0971, 0.785, 0.2057], ["Al", 0.0316, 0.5354, 0.9961], ["O", 0.7727, 0.5922, 0.6779], ["O", 0.6369, 0.8884, 0.557], ["O", 0.9485, 0.4749, 0.1158], ["O", 0.0467, 0.4311, 0.8795], ["Zr", 0.3371, 0.5439, 0.0416], ["O", 0.7106, 0.7437, 0.0643], ["O", 0.8835, 0.8879, 0.1445], ["Al", 0.4858, 0.1482, 0.3401], ["O", 0.5216, 0.5104, 0.2961], ["O", 0.1855, 0.0226, 0.7215], ["Al", 0.2353, 0.7479, 0.271], ["O", 0.79, 0.2005, 0.5965], ["O", 0.1709, 0.5852, 0.0398], ["O", 0.8313, 0.321, 0.8052], ["Zr", 0.452, 0.8334, 0.9554], ["O", 0.3812, 0.9505, 0.5949], ["O", 0.3587, 0.1551, 0.048], ["Zr", 0.5967, 0.6772, 0.2035], ["O", 0.3293, 0.7249, 0.6771]]}, "structure_after_r2scan": {"lattice_angstrom": [[11.239, 0.03, -0.027], [0.03, 11.093, -0.045], [-0.027, -0.045, 11.075]], "sites_fractional": [["O", 0.6132, 0.1818, 0.8874], ["Al", 0.1297, 0.13, 0.6188], ["O", 0.1641, 0.2335, 0.8644], ["O", 0.4808, 0.6753, 0.0688], ["Al", 0.8569, 0.5283, 0.2517], ["O", 0.5532, 0.7245, 0.3848], ["Zr", 0.8924, 0.2837, 0.4641], ["Zr", 0.6534, 0.7678, 0.7085], ["Al", 0.0108, 0.745, 0.3641], ["O", 0.5818, 0.1641, 0.2221], ["O", 0.9089, 0.9246, 0.6737], ["Al", 0.6538, 0.0295, 0.8962], ["O", 0.9864, 0.1081, 0.53], ["Zr", 0.2649, 0.0116, 0.157], ["O", 0.3953, 0.2857, 0.7865], ["Zr", 0.9688, 0.0388, 0.0811], ["Al", 0.8641, 0.9346, 0.8365], ["Al", 0.4314, 0.6194, 0.7419], ["O", 0.3311, 0.1167, 0.3013], ["Zr", 0.2364, 0.2538, 0.4074], ["O", 0.3325, 0.889, 0.847], ["O", 0.787, 0.9917, 0.9827], ["O", 0.4311, 0.2446, 0.4571], ["O", 0.3008, 0.372, 0.9854], ["O", 0.1549, 0.0666, 0.0152], ["Zr", 0.4663, 0.2637, 0.9533], ["O", 0.7215, 0.2993, 0.3646], ["O", 0.5663, 0.1516, 0.6498], ["Zr", 0.979, 0.3014, 0.1762], ["O", 0.0011, 0.964, 0.9042], ["O", 0.2729, 0.4008, 0.3295], ["Al", 0.2723, 0.8813, 0.7002], ["O", 0.1466, 0.2797, 0.147], ["O", 0.6319, 0.369, 0.722], ["O", 0.7752, 0.0644, 0.7765], ["O", 0.9039, 0.4243, 0.5652], ["O", 0.0889, 0.028, 0.2292], ["Al", 0.8465, 0.5694, 0.5388], ["Zr", 0.2155, 0.6372, 0.5728], ["O", 0.1395, 0.807, 0.6264], ["O", 0.4985, 0.0035, 0.408], ["Al", 0.2176, 0.2338, 0.0168], ["Al", 0.7562, 0.4577, 0.7669], ["O", 0.2921, 0.8806, 0.3276], ["Al", 0.1125, 0.0718, 0.8545], ["Al", 0.5315, 0.9984, 0.6334], ["Zr", 0.4843, 0.3256, 0.6206], ["O", 0.9231, 0.4032, 0.322], ["O", 0.656, 0.8662, 0.2502], ["O", 0.317, 0.6242, 0.2189], ["O", 0.0028, 0.8959, 0.4253], ["Al", 0.6473, 0.4391, 0.3738], ["O", 0.9604, 0.2076, 0.0009], ["O", 0.055, 0.2235, 0.3628], ["Al", 0.335, 0.9817, 0.4401], ["Al", 0.9953, 0.8376, 0.577], ["O", 0.1495, 0.5132, 0.6736], ["O", 0.8669, 0.1427, 0.2212], ["O", 0.3383, 0.8698, 0.0929], ["Al", 0.0552, 0.0468, 0.3872], ["Al", 0.9755, 0.2846, 0.8581], ["O", 0.5441, 0.655, 0.6267], ["Al", 0.7215, 0.8997, 0.104], ["Al", 0.7246, 0.2187, 0.2209], ["O", 0.7598, 0.5508, 0.4012], ["O", 0.5639, 0.4525, 0.505], ["O", 0.9431, 0.674, 0.9951], ["O", 0.1958, 0.0597, 0.4758], ["O", 0.537, 0.4142, 0.0213], ["O", 0.7619, 0.316, 0.1065], ["Zr", 0.242, 0.4057, 0.7857], ["O", 0.5804, 0.9518, 0.0196], ["Al", 0.965, 0.7529, 0.1333], ["Al", 0.5141, 0.6056, 0.4842], ["O", 0.7906, 0.7903, 0.8353], ["O", 0.2032, 0.2693, 0.5911], ["O", 0.9387, 0.6977, 0.5146], ["O", 0.5384, 0.7069, 0.8361], ["O", 0.3611, 0.5992, 0.4595], ["Al", 0.7921, 0.6771, 0.9472], ["O", 0.3416, 0.5654, 0.8628], ["Al", 0.6903, 0.4385, 0.0446], ["Al", 0.5955, 0.8766, 0.3986], ["O", 0.382, 0.4766, 0.6651], ["Al", 0.8851, 0.0866, 0.6549], ["O", 0.0025, 0.158, 0.7471], ["Al", 0.3649, 0.5203, 0.3238], ["O", 0.5769, 0.9352, 0.7801], ["O", 0.7165, 0.5369, 0.1717], ["O", 0.9107, 0.6753, 0.2619], ["O", 0.7456, 0.5267, 0.9173], ["Al", 0.7012, 0.2173, 0.7387], ["O", 0.1497, 0.679, 0.4005], ["O", 0.0974, 0.7828, 0.2061], ["Al", 0.0316, 0.5348, 0.9949], ["O", 0.7704, 0.5935, 0.6786], ["O", 0.6346, 0.8885, 0.5579], ["O", 0.9508, 0.4748, 0.1165], ["O", 0.0445, 0.429, 0.8783], ["Zr", 0.3358, 0.5465, 0.04], ["O", 0.7104, 0.7438, 0.0629], ["O", 0.8843, 0.8869, 0.144], ["Al", 0.4845, 0.1479, 0.3385], ["O", 0.5223, 0.5106, 0.2915], ["O", 0.1835, 0.0213, 0.7216], ["Al", 0.2322, 0.7443, 0.2756], ["O", 0.7905, 0.1996, 0.5954], ["O", 0.1703, 0.5874, 0.0325], ["O", 0.8282, 0.32, 0.8065], ["Zr", 0.4547, 0.8367, 0.9544], ["O", 0.3808, 0.9518, 0.595], ["O", 0.3573, 0.1536, 0.0491], ["Zr", 0.5977, 0.678, 0.2015], ["O", 0.3314, 0.7251, 0.6771]]}, "run_times": ["r²SCAN and HSE06 on the channel's crystal in our DFT code (8 atoms): 8 s on 16 vCPUs (Intel Xeon).", "melt, quench and vibrations of the glass with PET-MAD, 6 runs (114 atoms): 2,028 to 2,134 s each on 4 vCPUs (AMD EPYC).", "r²SCAN relaxation of the glass in our DFT code, 6 runs (114 atoms): 77 to 222 s each on 16 vCPUs (AMD EPYC, Intel Xeon).", "levels of the glass in our DFT code, once with HSE06 and twice with dielectric-dependent PBE0, 6 runs (114 atoms): 200 to 488 s each on 16 vCPUs (AMD EPYC, Intel Xeon).", "melt and quench of the insulator on the channel with PET-MAD, 10 runs (286 atoms): 795 to 2,167 s each on 16 vCPUs (AMD EPYC, Intel Xeon).", "r²SCAN relaxation of the stack in our DFT code, 10 runs (382 atoms): 193 to 562 s each on 16 vCPUs (AMD EPYC, Intel Xeon)."]}